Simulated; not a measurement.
{"formula": "Th6Mg23", "space_group": "Fm-3m", "property": "Bader charges", "method": {"name": "r²SCAN, with Bader's analysis of the density", "program": "our DFT code", "known_error": "In our tests on over 100 crystals, our DFT code's and VASP's mean charges of an element differed by 0.01 e in the median, and by about 0.3 e at most, in perchlorates, where our DFT code's match a calculation with all the electrons."}, "notes": ["Sites are numbered by element in the order of the structure's list, and are given only where an element's atoms differ by 0.05 e or more.", "A Bader charge is not an oxidation state: in a salt it's usually smaller, and in an alloy it also counts how the atoms share the space.", "Our own script averages the atoms' charges, and gives any maximum of the density on a bond between two like atoms of a non-metal or metalloid to those atoms.", "Electrons between the atoms, as in an electride, count as an atom's unless the density has a maximum there.", "The values leave out spin–orbit coupling."], "structure": {"cell": {"a": 14.291}, "sites": [["Th", "24e", 0.3142, 0, 0], ["Mg", "4a", 0, 0, 0], ["Mg", "24d", 0, 0.25, 0.25], ["Mg", "32f", 0.1199, 0.1199, 0.1199], ["Mg", "32f", 0.3292, 0.3292, 0.3292]], "relaxed_in": "r²SCAN", "starting_structure": "a calculated one from the Materials Project"}, "values": {"mean_charges_e": {"Th": 0.11, "Mg": -0.03}, "charges_of_unlike_sites_e": {"Mg1": -1.49, "Mg2": 0.17, "Mg3": 0.65, "Mg4": -0.67}, "mean_basin_volumes_Å3": {"Th": 39.0, "Mg": 21.6}}, "ground_state": {"method": "r²SCAN", "program": "our DFT code", "energy_above_hull_meV_per_atom": 0, "magnetic_order": "none"}, "run_times": {"this_property": ["Our DFT code, r²SCAN single point with Bader charges (29 atoms, 5×5×5 k-mesh): 41 s on 16 vCPUs (AMD EPYC)."]}}